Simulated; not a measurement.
{"formula": "Na2Cu5Si4O14", "space_group": "P-1", "property": "surface energy and band edges", "of": {"face": "(1 1 1)", "termination": "Cu, with Na at 0.42 Å beneath it as cut"}, "method": {"name": "r²SCAN on a slab", "program": "dft"}, "notes": ["The cut isn't flat, but goes round some atoms.", "The cut breaks 6.4 Cu–O (1.92 to 1.98 Å) and 6.4 Na–O (2.34 to 2.49 Å) bonds per nm², for the two new faces together.", "The slab is bare and stoichiometric. A learned potential (PET-OMat) chose its cut and starting positions, from which r²SCAN relaxed it, with its middle held.", "The remaining notes are on the crystal's structure and ground state.", "r²SCAN can choose the wrong magnetic order, or give one to a crystal that really has none."], "caution": "Some of these results are doubtful; see the notes after them.", "values": {"surface_energy_J_per_m2": null, "ionisation_energy_eV": null, "electron_affinity_eV": null}, "structure": {"cell": {"a": 5.784, "b": 7.792, "c": 8, "alpha": 63.75, "beta": 87.2, "gamma": 69.06}, "sites": [["Na", "2i", 0.2709, 0.8661, 0.4416], ["Cu", "1a", 0, 0, 0], ["Cu", "2i", 0.0832, 0.6071, 0.8196], ["Cu", "2i", 0.3116, 0.5674, 0.2729], ["Si", "2i", 0.1914, 0.212, 0.5905], ["Si", "2i", 0.4851, 0.7596, 0.8628], ["O", "2i", 0.012, 0.7969, 0.2566], ["O", "2i", 0.0765, 0.1939, 0.4218], ["O", "2i", 0.2206, 0.3619, 0.0542], ["O", "2i", 0.3015, 0.391, 0.5276], ["O", "2i", 0.3053, 0.7788, 0.0219], ["O", "2i", 0.4067, 0.6388, 0.7646], ["O", "2i", 0.4373, 0.9943, 0.704]], "relaxed_in": "r²SCAN", "starting_structure": "a calculated one from the Materials Project", "slab": {"atoms": 250, "thickness_A": 23.9, "surface_cell": {"a": 8.34, "b": 15.5, "gamma": 103.9}}}, "ground_state": {"method": "r²SCAN", "program": "dft", "energy_above_hull_meV_per_atom": 29, "magnetic_order": "antiferromagnetic"}, "notes_on_the_results": {"notes": ["The slab, or the cell that it's set against, may not have kept the crystal's state of spins and orbitals, since the slab has under a quarter of that cell's gap. So its figures are unreliable, and none is given as a value.", "The remaining notes are on the crystal's structure and ground state.", "Without a U, the gap in r²SCAN of a compound with moments on an open d shell can be several times too narrow."], "on_the_method": {"known_error": "None applies, since it gives no value."}}, "run_times": {"this_property": ["The learned potential PET-OMat, first guess at the structure, which DFT may not use (50 atoms): 25 s on 4 vCPUs (AMD EPYC).", "The learned potential PET-OMat, screening and relaxations of candidate slabs, 5 runs: from 6 s (at most 96 atoms) to 43 min (at most 200 atoms, 13 faces) on 16 vCPUs, summing to 66 min.", "r²SCAN relaxation in a fixed cell, 8 runs (spin-polarised, cell with vacuum): from 3.1 min (100 atoms, 6 k-points, 8 steps) to 26 min (150 atoms, 15 k-points, 6 steps) on 16 vCPUs, summing to 1.7 h.", "r²SCAN relaxation in a fixed cell, 2 runs (spin-polarised, cell with vacuum): 9.0 min (250 atoms, 15 k-points, 7 steps) and 26 min (300 atoms, 10 k-points, 8 steps) on 32 vCPUs.", "r²SCAN single point, 2 runs (spin-polarised): 4 s (50 atoms, 60 k-points) and 23 s (150 atoms, 28 k-points, cell with vacuum) on one H100 GPU.", "r²SCAN single point, 9 runs (spin-polarised): from 2.0 min (100 atoms, 6 k-points, cell with vacuum) to 52 min (200 atoms, 21 k-points, cell with vacuum) on 16 vCPUs (Intel Xeon), summing to 2.1 h.", "r²SCAN single point, 2 runs (spin-polarised, cell with vacuum): 20 min (250 atoms, 28 k-points) and 44 min (300 atoms, 21 k-points) on 32 vCPUs.", "r²SCAN single point with band energies (250 atoms, 28 k-points, bands at 17 k-points, spin-polarised, cell with vacuum): 32 min on 32 vCPUs (Intel Xeon).", "r²SCAN single point with band energies, 3 runs (spin-polarised): from 28 s (50 atoms, 16 k-points, bands at 1 k-point) to 43 min (300 atoms, 8 k-points, bands at 11 k-points, cell with vacuum) on 16 vCPUs (Intel Xeon), summing to 50 min.", "HSE06 single point with band energies (50 atoms, 16 k-points, bands at 4 k-points, spin-polarised): 2.5 min on 32 vCPUs (Intel Xeon).", "HSE06 single point (100 atoms, 6 k-points, spin-polarised, cell with vacuum): 30 min on 16 vCPUs (Intel Xeon).", "Together these used 172 vCPU-hours and 27 s of an H100.", "These runs were for 4 cuts of its faces together."]}}